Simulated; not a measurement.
{"formula": "Mg2Pd2Sn", "space_group": "P4/mbm", "property": "optical response and colour of a metal", "method": {"name": "r²SCAN", "program": "dft", "known_error": "In our tests on 21 metals, its reflectance near 633 nm missed the measured one by 4 percentage points in the median, but by 19 to 28 in copper, TiN and AuAl₂, and in an earlier test by 38 in VN."}, "notes": ["The spectrum is that of independent particles, without local fields or spin–orbit coupling. The free electrons' damping isn't calculated, but taken as 0.1 eV. The transitions between bands are smeared by 0.1 eV, and their lifetimes, which would smooth peaks and dips, are left out.", "A reflectance is a flat surface's at normal incidence, and the colour is that of its mirror reflection in daylight. They and ε are means over polarisations. The film is free-standing and has that mean ε, and the sunlight is AM1.5G. The sphere is far smaller than the wavelength, and a value for a range is a mean over photon energy.", "The lowest plasmon is taken as the first energy at which ε₁ rises through zero with an ε₂ under 2, or under 5 if that zero is sharp. The strongest peak of energy loss can lie far higher. Over 8 eV ε₁ often grazes zero, so the plasmon can be many eV wide, and another zero could have counted. Its energy hasn't been tested against measurement."], "values": {"unscreened_plasma_energy_of_free_electrons_eV": 5.66, "least_unscreened_plasma_energy_over_polarisations_eV": 5.46, "polarisation_of_plasmon_and_onset": "none, as they are those of the mean ε", "lowest_plasmon_eV": 11.67, "interband_onset_eV": null, "reflectance_percent": {"450 nm": 66, "550 nm": 73, "633 nm": 76, "650 nm": 77}, "permittivity_at_633_nm": {"ε1": -18, "ε2": 15}, "interband_ε2": {"0.5 eV": 80, "0.75 eV": 70, "1 eV": 42, "1.25 eV": 36, "1.5 eV": 34, "2 eV": 14, "3 eV": 7.8, "5 eV": 5.1}, "plasmonic_quality_−ε1/ε2_at_633_nm": 1.2, "colour_CIELAB": {"L*": 88, "a*": 0, "b*": 5, "C*": 5}, "sunlight_absorbed_by_an_opaque_piece_percent": 25, "daylight_through_a_10_nm_film_percent": 28, "width_of_hyperbolic_range_eV": 0.0, "absorption_of_a_small_sphere_in_water_um2_per_um3": {"400 to 700 nm": 18, "700 to 1350 nm": 2.7}, "mean_interband_ε2_from_800_to_2500_nm": 51}, "structure": {"cell": {"a": 7.309, "c": 3.345}, "sites": [["Mg", "4g", 0.1521, 0.6521, 0], ["Pd", "4h", 0.3567, 0.8567, 0.5], ["Sn", "2b", 0, 0, 0.5]], "relaxed_in": "r²SCAN", "starting_structure": "a calculated one from the Alexandria database"}, "ground_state": {"method": "r²SCAN", "program": "dft", "energy_above_hull_meV_per_atom": 64, "magnetic_order": "none"}, "notes_on_the_results": {"notes": ["The free electrons' plasma energy is 5.66 eV (5.5 across c and 6.0 along c). With the transitions between bands, the lowest plasmon lies at 11.67 eV, where the mean ε₁ rises through zero and ε₂, with the free electrons' part, is 1.4.", "The mean ε₂ of the transitions between bands is already over 1 at 0.3 eV, the lowest energy that is looked at, so no onset is given. A clear window, in which it stays under 1 just above the plasmon, is looked for only where the plasmon lies under 5 eV.", "The absorption of a small sphere of it in water has no strong, clear peak between 0.5 and 5 eV, but rises to 101 μm² per μm³ by 5 eV. The sphere's plasmon needs ε₁ near −3.5 and a small ε₂.", "From 7.60 eV to 7.73 eV, ε₁ is negative for one polarisation and positive for another. But to count as hyperbolic it has to be larger in size than ε₂ in both, and no such range is 0.05 eV wide. Within that stretch it comes nearest at 7.68 eV, where ε is −0.89 + 2.7i across c and 0.03 + 2.6i along c."]}, "run_times": {"this_property": ["r²SCAN single point with independent-particle optics (10 atoms, 350 k-points, 175-point k-mesh for the optics, 145 bands, k·p interpolation between the k-points): 87 s on 4 vCPUs (AMD EPYC)."]}}